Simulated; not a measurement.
{"series": "Guests in place of Al at the coincidence interface of Al3Sc(111) with two sheets of graphene", "what_changes": "the guest", "about": "These values are gathered from the members' own records, and the series may have further members that aren't given here. A pair of members is compared in the methods that have both. The methods disagree on it if two put it in opposite orders, each by more than any stated margin, and it's otherwise too close to tell if one is within that margin. Signs are counted likewise. A percentage is null where the mean size is within the margin. Agreement between methods doesn't show that they're right.", "quantities": [{"quantity": "segregation energy, in eV: the guest's lowest form at the interface less its lowest in the bulk, so negative where it's bound", "methods_and_checks": ["r²SCAN+rVV10 relaxations, from a learned potential's search, with the other methods as single points on those structures, scaled to their own lattices. They're at 0 K, with one guest in a small periodic cell. A guest is kept to its named sort of site, in the bulk too, though it may prefer another. In our tests on 6 cases at interfaces, twice the area moved the lowest segregation energy by 0.04 eV on average (8% of the mean size, and at most 0.11 eV), and the change in the work of separation by 0.07 eV on average (8% of the mean size, and at most 0.18 eV). Harder searches on other potentials found a form over 0.05 eV lower, in the bulk or at the interface, in none of 20 random cases, and on the faces in 4 of 20. None of those tests had a compound wire or SiO2. Too few measurements could be compared to pass or fail our segregation energies at interfaces. Against the only one, a loosely measured enthalpy at Al's interface with Al₂O₃, r²SCAN bound the guest too weakly, by 57% of the measured size."], "members": [{"member": "Si in place of Al", "r²SCAN+rVV10": -0.55, "rev-vdW-DF2": -0.48, "RPBE+D4": -0.46}, {"member": "P in place of Al", "r²SCAN+rVV10": -1.22, "rev-vdW-DF2": -1.05, "RPBE+D4": -1.09}, {"member": "S in place of Al", "r²SCAN+rVV10": -1.84, "rev-vdW-DF2": -1.57, "RPBE+D4": -1.66}, {"member": "Cl in place of Al", "r²SCAN+rVV10": -2.59, "rev-vdW-DF2": -2.14, "RPBE+D4": -2.35}, {"member": "Sc in place of Al", "r²SCAN+rVV10": -1.2, "rev-vdW-DF2": -0.95, "RPBE+D4": -1.02}, {"member": "Ti in place of Al", "r²SCAN+rVV10": 0.02, "rev-vdW-DF2": 0.07, "RPBE+D4": -0.01}, {"member": "Mn in place of Al", "r²SCAN+rVV10": 0.22, "rev-vdW-DF2": 0.34, "RPBE+D4": 0.28}, {"member": "Co in place of Al", "r²SCAN+rVV10": 0.38, "rev-vdW-DF2": 0.51, "RPBE+D4": 0.48}, {"member": "Ni in place of Al", "r²SCAN+rVV10": 0.53, "rev-vdW-DF2": 0.56, "RPBE+D4": 0.54}, {"member": "Cu in place of Al", "r²SCAN+rVV10": 0.45, "rev-vdW-DF2": 0.46, "RPBE+D4": 0.45}, {"member": "Ru in place of Al", "note": "A form at the interface that relaxed about 0.3 eV lower isn't counted, since in it the materials mixed.", "r²SCAN+rVV10": 0.41, "rev-vdW-DF2": 0.44, "RPBE+D4": 0.43}, {"member": "W in place of Al", "r²SCAN+rVV10": 0.11, "rev-vdW-DF2": 0.14, "RPBE+D4": 0.14}], "agreement": {"margin": 0.05, "all methods": {"on_each_member's_sign": {"agree": 11, "disagree": 0, "too_close_to_tell": 1}, "on_each_pair's_order": {"agree": 61, "disagree": 0, "too_close_to_tell": 5}}, "rev-vdW-DF2 against r²SCAN+rVV10": {"on_each_member's_sign": {"agree": 11, "disagree": 0, "too_close_to_tell": 1}, "on_each_pair's_order": {"agree": 61, "disagree": 0, "too_close_to_tell": 5}, "mean_difference": 0.134, "mean_absolute_difference_as_percent_of_the_mean_size": 16.9, "mean_absolute_difference_in_changes_between_members_as_percent_of_their_mean_size": 12.4}, "RPBE+D4 against r²SCAN+rVV10": {"on_each_member's_sign": {"agree": 11, "disagree": 0, "too_close_to_tell": 1}, "on_each_pair's_order": {"agree": 62, "disagree": 0, "too_close_to_tell": 4}, "mean_difference": 0.0842, "mean_absolute_difference_as_percent_of_the_mean_size": 11.2, "mean_absolute_difference_in_changes_between_members_as_percent_of_their_mean_size": 8.6}}}, {"quantity": "change in the ideal work of separation, in eV for each guest, when the interface is parted into two free faces, with the guest on the face of the wire", "methods_and_checks": ["r²SCAN+rVV10 relaxations, from a learned potential's search, with the other methods as single points on those structures, scaled to their own lattices. They're at 0 K, with one guest in a small periodic cell. A guest is kept to its named sort of site, in the bulk too, though it may prefer another. In our tests on 6 cases at interfaces, twice the area moved the lowest segregation energy by 0.04 eV on average (8% of the mean size, and at most 0.11 eV), and the change in the work of separation by 0.07 eV on average (8% of the mean size, and at most 0.18 eV). Harder searches on other potentials found a form over 0.05 eV lower, in the bulk or at the interface, in none of 20 random cases, and on the faces in 4 of 20. None of those tests had a compound wire or SiO2. This sort missed its lab check, of the sign of a guest's effect on adhesion. With the guest in the lowest form that counted on either face, r²SCAN (in some cases r²SCAN+rVV10) had the right sign in 12 of 13 cases where it lowers a measured adhesion, and in 6 of 11 where it raises one (3 of 11 before we found values on oxides' faces unsound, and stopped counting them). With the guest kept on the wire's face those were 9 of 13 and 9 of 11. Most of the measurements are loose, and a bare face can be far more reactive than a real one."], "members": [{"member": "Si in place of Al", "r²SCAN+rVV10": 0.02, "rev-vdW-DF2": 0.01, "RPBE+D4": -0.01}, {"member": "P in place of Al", "r²SCAN+rVV10": 0.02, "rev-vdW-DF2": 0.0, "RPBE+D4": 0.0}, {"member": "S in place of Al", "r²SCAN+rVV10": -0.17, "rev-vdW-DF2": -0.07, "RPBE+D4": 0.03}, {"member": "Cl in place of Al", "r²SCAN+rVV10": -0.65, "rev-vdW-DF2": -0.6, "RPBE+D4": -0.58}, {"member": "Sc in place of Al", "r²SCAN+rVV10": 0.57, "rev-vdW-DF2": 0.58, "RPBE+D4": 0.21}, {"member": "Ti in place of Al", "r²SCAN+rVV10": 0.03, "rev-vdW-DF2": 0.03, "RPBE+D4": 0.02}, {"member": "Mn in place of Al", "r²SCAN+rVV10": 0.03, "rev-vdW-DF2": 0.03, "RPBE+D4": 0.03}, {"member": "Ni in place of Al", "r²SCAN+rVV10": 0.04, "rev-vdW-DF2": 0.03, "RPBE+D4": 0.0}, {"member": "Cu in place of Al", "r²SCAN+rVV10": 0.03, "rev-vdW-DF2": 0.02, "RPBE+D4": 0.0}, {"member": "Ru in place of Al", "note": "A form at the interface that relaxed about 0.3 eV lower isn't counted, since in it the materials mixed.", "r²SCAN+rVV10": 0.03, "rev-vdW-DF2": 0.01, "RPBE+D4": -0.01}, {"member": "W in place of Al", "r²SCAN+rVV10": 0.04, "rev-vdW-DF2": 0.02, "RPBE+D4": 0.01}], "agreement": {"margin": 0.05, "all methods": {"on_each_member's_sign": {"agree": 2, "disagree": 0, "too_close_to_tell": 9}, "on_each_pair's_order": {"agree": 19, "disagree": 0, "too_close_to_tell": 36}}, "rev-vdW-DF2 against r²SCAN+rVV10": {"on_each_member's_sign": {"agree": 3, "disagree": 0, "too_close_to_tell": 8}, "on_each_pair's_order": {"agree": 27, "disagree": 0, "too_close_to_tell": 28}, "mean_difference": 0.00636, "mean_absolute_difference_as_percent_of_the_mean_size": 15.3, "mean_absolute_difference_in_changes_between_members_as_percent_of_their_mean_size": 14.2}, "RPBE+D4 against r²SCAN+rVV10": {"on_each_member's_sign": {"agree": 2, "disagree": 0, "too_close_to_tell": 9}, "on_each_pair's_order": {"agree": 19, "disagree": 0, "too_close_to_tell": 36}, "mean_difference": -0.0264, "mean_absolute_difference_as_percent_of_the_mean_size": 50.9, "mean_absolute_difference_in_changes_between_members_as_percent_of_their_mean_size": 48.6}}}]}